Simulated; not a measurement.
{"formula": "RaSrHfSnO6", "space_group": "F-43m", "property": "relaxed structure and formation energy", "method": {"name": "r²SCAN", "program": "dft", "known_error": "On oxides and halides in our tests, it missed measured formation enthalpies by 0.07 eV per atom and volumes by 1% on average."}, "notes": ["A learned potential took the relaxation's first steps, and DFT finished it. No distortion of lower symmetry was looked for, except any that an order of spins or orbitals brings, so the crystal may be unstable against one.", "The values with spin–orbit coupling rest on a further run, with no atom moved. All the others leave it out.", "The hull is built from a list of measured and predicted phases of these elements, in the same method. Most of those were relaxed by a learned potential and then loosely by DFT, which in a few left the potential's cell as it was.", "In our tests the cohesive energies of 22 transition metals missed by 0.4 eV per atom on average, and a compound carries its elements' errors in proportion.", "Our list of phases has no other structure of this formula, so none was compared.", "Nearly all the compounds of Ra from which the hull is built are copies of like elements' compounds, so a missing competing phase is likelier than usual.", "Radium has no stable isotope, so this crystal is radioactive.", "The gap in r²SCAN is typically 20 to 30% too narrow, by our tests."], "structure": {"cell": {"a": 8.29}, "sites": [["Ra", "4a", 0, 0, 0], ["Sr", "4b", 0.5, 0.5, 0.5], ["Hf", "4c", 0.25, 0.25, 0.25], ["Sn", "4d", 0.75, 0.75, 0.75], ["O", "24g", 0.5006, 0.25, 0.25]], "relaxed_in": "r²SCAN", "before_relaxation": {"source": "a guess, made by putting other elements into another crystal's structure, with its cell estimated from like compounds, by learned potentials and a fit to DFT's volumes", "space_group": "F-43m", "cell": {"a": 8.32}, "sites": [["Ra", "4a", 0, 0, 0], ["Sr", "4b", 0.5, 0.5, 0.5], ["Hf", "4c", 0.25, 0.25, 0.25], ["Sn", "4d", 0.75, 0.75, 0.75], ["O", "24g", 0.5001, 0.25, 0.25]]}}, "values": {"formation_energy_eV_per_atom": -3.007, "energy_above_hull_meV_per_atom": 26, "cohesive_energy_eV_per_atom": 6.0, "band_gap_eV": 4.64, "gap_is_direct": true, "least_direct_gap_eV": 4.64, "density_g_per_cm3": 8.24, "volume_Å3_per_atom": 14.24, "magnetic_order": "none", "formation_energy_with_spin_orbit_eV_per_atom": -3.003, "band_gap_with_spin_orbit_eV": 4.64, "least_direct_gap_with_spin_orbit_eV": 4.64, "dimensions_of_bonding": 3, "is_polar": false, "nearest_neighbours_Å": {"Sn–O": 2.07, "Hf–O": 2.08, "Ra–O": 2.93, "Sr–O": 2.93}, "neighbours": {"Ra": "12 O at 2.93 Å [RaO₁₂ cuboctahedron]", "Sr": "12 O at 2.93 Å [SrO₁₂ cuboctahedron]", "Hf": "6 O at 2.08 Å [HfO₆ octahedron]", "Sn": "6 O at 2.07 Å [SnO₆ octahedron]", "O": "1 Sn at 2.07 Å, 1 Hf at 2.08 Å (Sn–O–Hf 180°), 2 Sr at 2.93 Å and 2 Ra at 2.93 Å"}, "shortest_distances_of_other_pairs_Å": {"Ra–Hf": 3.59, "Ra–Sn": 3.59, "Sr–Hf": 3.59, "Sr–Sn": 3.59}, "lowest_mixture_of_other_formulas": [{"formula": "Ra2HfSnO6", "space_group": "Fm-3m", "share_of_atoms": 0.5, "formation_energy_eV_per_atom": -2.986, "structure_is_by_analogy": true}, {"formula": "Sr2HfSnO6", "space_group": "P2_1/c", "share_of_atoms": 0.5, "formation_energy_eV_per_atom": -3.079, "structure_is_from": "Alexandria"}], "energy_above_that_mixture_meV_per_atom": 26}, "notes_on_the_results": {"notes": ["Through its 12 O, Ra shares faces with 6 Sr, 4 Hf and 4 Sn, and corners with 12 Ra. Through its 12 O, Sr shares faces with 6 Ra, 4 Hf and 4 Sn, and corners with 12 Sr. Through its 6 O, Hf shares faces with 4 Ra and 4 Sr, and corners with 6 Sn. Through its 6 O, Sn shares faces with 4 Ra and 4 Sr, and corners with 6 Hf.", "The formation energy is relative to bcc Ra, fcc Sr (ferromagnetic in r²SCAN, unlike the real metal; the moments lower that metal by about 8 meV per Sr atom), hcp Hf, grey Sn and O₂ molecules.", "The relaxed crystal is itself among the listed phases, one built by analogy with a form of BaSrHfSnO₆.", "No moments survive from a start with parallel spins.", "The band gap is direct, at Γ."]}, "run_times": {"relaxation_and_ground_state": ["The learned potential PET-MAD, first guess at the structure, which DFT may not use (10 atoms): 13 s on 4 vCPUs (AMD EPYC).", "r²SCAN single point, 3 runs (10 atoms): from 7 s (4×4×4 k-mesh) to 13 s (7×7×7 k-mesh) on 4 vCPUs, summing to 28 s.", "r²SCAN relaxation (10 atoms, 4×4×4 k-mesh, 4 steps): 25 s on 4 vCPUs (Intel Xeon).", "r²SCAN single point with band energies, 2 runs (10 atoms, 4×4×4 k-mesh): 8 s (bands at 2 k-points) and 17 s (bands at 32 k-points) on 4 vCPUs (Intel Xeon).", "r²SCAN+SOC single point with band energies (10 atoms, 4×4×4 k-mesh, bands at 7 k-points): 50 s on 4 vCPUs (Intel Xeon).", "Together these used 9.4 vCPU-minutes."]}}